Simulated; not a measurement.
{"formula": "RuAsP", "space_group": "Pmn2_1", "property": "point defect", "of": {"defect": "Ru vacancy"}, "method": {"name": "HSE06 supercell at one k-point, with the atoms held where r²SCAN left them after a search in PBEsol, and corrected for its size", "program": "VASP 6.6.1, with our DFT code for the band gap and the permittivities, and pydefect 0.10.1 for the correction"}, "notes": ["Charges from +2 to −2 were calculated, in a supercell of 48 atoms whose images lie 10.0 Å apart. There, at one mean-value k-point, away from Γ, VASP relaxed 14 defect structures with PBEsol, and then, with r²SCAN, the best at each charge that the defect held. A relaxation stops, often at its first step in the second functional, once it is predicted to gain under 4 meV more in the first or 8 meV in the second, and that gain is counted. One that runs out of steps may have up to 50 meV left. The size correction (after Kumagai and Oba) uses a static permittivity of 28 to 34 by axis."], "caution": "Some of these results are doubtful; see the notes after them.", "values": {"host_band_gap_eV": 1.0, "further_charges_may_be_stable": true}, "structure": {"cell": {"a": 2.946, "b": 6.063, "c": 5.273}, "sites": [["Ru", "2a", 0, 0.236, 0], ["As", "2a", 0, 0.6229, 0.1542], ["P", "2a", 0, 0.8838, 0.8204]], "relaxed_in": "r²SCAN", "starting_structure": "a calculated one from the Open Quantum Materials Database"}, "ground_state": {"method": "r²SCAN", "program": "our DFT code", "energy_above_hull_meV_per_atom": 6, "magnetic_order": "none"}, "notes_on_the_results": {"notes": ["VASP then ran HSE06 on five of the defect's structures and on the perfect cell, with the atoms held. Those are the states that were stable in r²SCAN or might become so, and the hybrid hasn't tested any other charge. The valence-band top is the perfect cell's highest level, moved by r²SCAN's step from its k-point to the true top, and the gap of 1.0 eV is HSE06's by our DFT code.", "As the Fermi level rises through the gap, the defect's charge goes from +2 to 0, then −1, then −2. (+2/0) lies 0.26 eV above the valence-band top and 0.74 eV below the conduction-band bottom. It takes more than one electron at once, but there the charge +1 lies 0.09 eV higher, so near that a negative U isn't shown. (0/−1) lies 0.63 eV above the valence-band top and 0.36 eV below the conduction-band bottom. (−1/−2) lies 0.90 eV above the valence-band top and 0.10 eV below the conduction-band bottom.", "Counting from the valence-band top, the study from r²SCAN's energies, in the same gap, has (0/−1) at 0.75 eV.", "At a charge of 0, its 3 nearest P (at first 2.35 Å away) move by up to 0.1 Å outwards and 0.1 Å inwards, and its 3 nearest As (at first 2.49 Å away) move by up to 0.1 Å outwards and 0.2 Å inwards. At a charge of −1, with one unpaired electron and 51% of the atoms' spin on one P, one As and one Ru, its 3 nearest P (at first 2.35 Å away) move by up to 0.1 Å outwards and 0.2 Å inwards, and its 3 nearest As (at first 2.49 Å away) move by up to 0.1 Å outwards and 0.2 Å inwards. At a charge of −2, its 3 nearest P (at first 2.35 Å away) move by up to 0.1 Å outwards and 0.2 Å inwards, and its 3 nearest As (at first 2.49 Å away) move by up to 0.2 Å inwards. At a charge of +2, its 3 nearest P (at first 2.35 Å away) move by up to 0.3 Å outwards and 0.2 Å inwards, and its 3 nearest As (at first 2.49 Å away) move by up to 0.6 Å outwards and 0.1 Å inwards.", "That near the valence-band top, and at so high a charge, (+2/0) may not lie in the gap at all, given the error of the correction for the cell's size. That near the conduction-band bottom, and at so high a charge, (−1/−2) may not lie in the gap at all, given the error of the correction for the cell's size.", "The study in r²SCAN has these doubts, which the hybrid hasn't tested. Two or more of the vacancy's holes can bond the anions around it in many ways, and the search began from few of those. In our tests on cations' vacancies a wider one lowered some states by over 1 eV, and changed the stable charges of 25 of 38, mostly by adding a positive one low in the gap. So at the charges that hold that many holes the energy may be too high, and a stable charge or a level may be missing or wrong.", "The remaining notes are on the crystal's structure and ground state.", "In r²SCAN, a gap as narrow as this crystal's is often half the real one, or less."], "on_the_method": {"known_error": "This sort of defect wasn't checked systematically, but donors' levels deeper than 0.1 eV were 0.3 eV from measured ones on average, and anion vacancies' 0.5 eV."}}, "run_times": {"this_property": ["Our DFT code, r²SCAN single point (6 atoms, 108 k-points): 7 s on 4 vCPUs (Intel Xeon).", "Our DFT code, HSE06 single point with band energies (6 atoms, 225 k-points, bands at 7 k-points): 1.9 min on 16 vCPUs (Intel Xeon).", "Our DFT code, r²SCAN single point with band energies (6 atoms, 250 k-points, bands at 4 k-points): 13 s on 4 vCPUs (Intel Xeon).", "Our DFT code, r²SCAN DFPT Γ-point phonons, permittivity and Born charges with their ground state (6 atoms, 240 k-points, further k-points of its own for the field's response): 24 s on 16 vCPUs (AMD EPYC).", "pydefect, finite-size charge corrections, 19 runs: 2 to 3 s each on 4 vCPUs (AMD EPYC), summing to 43 s.", "Its runs, timed or not, include those on the perfect crystal, and the semilocal search for the defect's structures."]}}